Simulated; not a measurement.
{"formula": "La6N2Se3S", "space_group": "C2/m", "property": "relaxed structure and formation energy", "method": {"name": "r²SCAN", "program": "dft", "known_error": "On compounds other than oxides and halides in our tests, it missed measured formation enthalpies by 0.06 eV per atom and volumes by 1.6% on average. Its competing phases and elements may have used any of our builds. Put on one zero, their energies agreed within 0.13 meV per atom in nine of ten, but about one magnetic run in fifty ended in another state."}, "notes": ["A learned potential took the relaxation's first steps, and DFT finished it. No distortion of lower symmetry was looked for, except any that an order of spins or orbitals brings, so the crystal may be unstable against one.", "The hull is built from a list of measured and predicted phases of these elements, in the same method. Most of those were relaxed by a learned potential and then loosely by DFT, which in a few left the potential's cell as it was.", "The states at the Fermi level are averaged over about 0.1 eV.", "A label such as La1 counts that element's sites, in the structure's order.", "Our list of phases has no other structure of this formula, so none was compared."], "structure": {"cell": {"a": 6.998, "b": 12.109, "c": 7.297, "beta": 108.7}, "sites": [["La", "4i", 0.2143, 0, 0.2074], ["La", "8j", 0.2472, 0.3225, 0.2109], ["N", "4g", 0, 0.1678, 0], ["Se", "2c", 0, 0, 0.5], ["Se", "4h", 0, 0.34, 0.5], ["S", "2b", 0, 0.5, 0]], "relaxed_in": "r²SCAN", "before_relaxation": {"source": "a calculated one from the Alexandria database", "space_group": "C2/m", "cell": {"a": 6.989, "b": 12.094, "c": 7.309, "beta": 108.64}, "sites": [["La", "4i", 0.2147, 0, 0.2076], ["La", "8j", 0.2474, 0.3227, 0.211], ["N", "4g", 0, 0.1676, 0], ["Se", "2c", 0, 0, 0.5], ["Se", "4h", 0, 0.34, 0.5], ["S", "2b", 0, 0.5, 0]]}}, "values": {"formation_energy_eV_per_atom": -2.02, "energy_above_hull_meV_per_atom": 34, "cohesive_energy_eV_per_atom": 5.66, "band_gap_eV": 0.0, "states_at_fermi_level_per_eV_per_atom": 0.41, "unenhanced_sommerfeld_coefficient_mJ_per_K2_per_mol_of_atoms": 0.97, "density_g_per_cm3": 6.41, "volume_Å3_per_atom": 24.4, "magnetic_order": "none", "dimensions_of_bonding": 3, "is_polar": false, "nearest_neighbours_Å": {"La–N": 2.68, "La–S": 2.87, "La–Se": 2.98}, "neighbours": {"La1": "2 N at 2.69 Å, 1 S at 2.87 Å, 3 Se (1 at 2.98 and 2 at 3.09 Å) and 7 La at 3.51 to 3.92 Å [LaN₂SSe₃ octahedron, angles 78 to 98°]", "La2": "2 N at 2.68 and 2.69 Å, 1 S at 2.88 Å, 3 Se (1 at 3.01 and 2 at 3.13 Å) and 7 La at 3.55 to 3.92 Å [LaN₂SSe₃ octahedron, angles 79 to 97°]", "N": "6 La (2 at 2.68 and 4 at 2.69 Å)", "Se1": "6 La (2 at 2.98 and 4 at 3.13 Å)", "Se2": "6 La (2 at 3.01, 2 at 3.09 and 2 at 3.13 Å)", "S": "6 La (2 at 2.87 and 4 at 2.88 Å)"}, "lowest_mixture_of_other_formulas": [{"formula": "LaSe", "space_group": "Fm-3m", "share_of_atoms": 0.5, "formation_energy_eV_per_atom": -2.256, "structure_is_from": "the Materials Project"}, {"formula": "La3N2S", "space_group": "P-3m1", "share_of_atoms": 0.5, "formation_energy_eV_per_atom": -1.852, "structure_is_from": "OQMD"}], "energy_above_that_mixture_meV_per_atom": 34}, "notes_on_the_results": {"notes": ["Through its 2 N, 3 Se and 1 S, each La shares edges with 12 La, and corners with 6 La (La–N/S/Se–La 172 to 180°).", "The formation energy is relative to double hcp La, N₂ molecules, trigonal Se and orthorhombic S₈.", "No lower state came from starting with parallel spins."]}, "run_times": {"relaxation_and_ground_state": ["The learned potential PET-MAD, first guess at the structure, which DFT may not use (12 atoms): 12 s on 4 vCPUs (AMD EPYC).", "r²SCAN single point, 2 runs (12 atoms): 13 s (5×5×5 k-mesh, light settings) and 22 s (32 k-points, spin-polarised) on 4 vCPUs (AMD EPYC).", "r²SCAN single point, 3 runs (12 atoms): from 12 s (5×5×5 k-mesh, spin-polarised, light settings) to 17 s (288 k-points) on 16 vCPUs (AMD EPYC), summing to 44 s.", "r²SCAN relaxation (12 atoms, 135 k-points, 4 steps): 16 s on 16 vCPUs (AMD EPYC).", "r²SCAN single point with band energies (12 atoms, 180 k-points, bands at 227 k-points): 23 s on 16 vCPUs (AMD EPYC).", "Together these used 25 vCPU-minutes."]}}